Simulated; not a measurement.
{"formula": "PtAuBi", "space_group": "F-43m", "property": "band gap", "method": {"name": "HSE06, without phonons or spin–orbit coupling, but for the values that name the coupling", "program": "dft", "known_error": "In our tests HSE06 closed several narrow gaps, of up to 0.3 eV, and an optical one of 0.75 eV. A zero can also be false where the real crystal has a lower symmetry."}, "structure": {"cell": {"a": 6.473}, "sites": [["Pt", "4a", 0, 0, 0], ["Au", "4c", 0.25, 0.25, 0.25], ["Bi", "4d", 0.75, 0.75, 0.75]], "relaxed_in": "r²SCAN", "starting_structure": "a calculated one from the Alexandria database"}, "values": {"band_gap_eV": 0.0, "band_gap_with_spin_orbit_eV": 0.0}, "ground_state": {"method": "r²SCAN", "program": "dft", "energy_above_hull_meV_per_atom": 96, "band_gap_eV": 0.0, "band_gap_with_spin_orbit_eV": 0.0, "magnetic_order": "none"}, "notes_on_the_results": {"notes": ["When HSE06 is made self-consistent with spin–orbit coupling, there is still no gap."]}, "run_times": {"this_property": ["HSE06 single point with band energies (3 atoms, 6×6×6 k-mesh, bands at 3 k-points): 16 s on 16 vCPUs (Intel Xeon).", "r²SCAN+SOC single point with band energies (3 atoms, 7×7×7 k-mesh, with a search for the band edges over many further k-points): 14 s on 4 vCPUs (Intel Xeon).", "HSE06+SOC single point (3 atoms, 6×6×6 k-mesh): 53 s on 16 vCPUs (Intel Xeon).", "Together these used 19 vCPU-minutes."]}}